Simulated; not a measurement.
{"material": "amorphous Zr₅₂Pb₄₈ oxide", "family": "optical oxide films and glasses", "design": {"base": "Zr", "second": "Pb", "second_percent": 48, "third": null, "third_percent": 0, "fourth": null, "fourth_percent": 0}, "nominal_atomic_percent": {"O": 60.32, "Pb": 19.05, "Zr": 20.63}, "method": "One cell of this glass, which learned potentials quenched from the melt and DFT then relaxed. One cell's values scatter about the glass's. Springs kept the hot anions from pairing. So fast a quench leaves more disorder than a real glass has, and the composition may really crystallise or unmix. VASP then calculated the cells in r²SCAN+rVV10 at one k-point, without spin. A cell counts as relaxed if no force is over 0.15 eV/Å. A learned potential proposes how the ions follow a strain or a field, and directions in which it slides are pinned. That can leave one cell's modulus a fifth too high. The moduli are Voigt's averages, an upper bound. Neighbours are counted within 1.32 times the cation's usual distance to its three nearest anions, and their means are over the cations. The mean bond length averages each kind of bond's median. The formation energy is from the elements' crystals and molecules, whose runs had their own cutoff and k-meshes, with no correction. The electrons' responses are plain r²SCAN's. The spectrum is of independent electrons on a finer mesh, with the empty bands raised by HSE06's shift. Tauc's line is fitted where α is 30,000 to 200,000 per cm, and no gap is given where it ends well below the cells' lowest transitions. The index is at 633 nm, from ε∞ in a finite field, with that spectrum's dispersion.", "check_against_measurements": {"summary": "Against measurements on dense films and bulk glasses of oxides and oxynitrides, this method's mean error, and its root-mean-square error in a change, were: density 1% low and 5% (45 cases); Young's modulus 18% low and 21% (29 cases); index 1% high and 3% (34 cases); dielectric constant κ 3% low and 37% (76 cases); Tauc gap 13% low and 23% (31 cases, and 1 with no value). Over amorphous materials of all sorts, they were 1% high and 2% for 50 bond lengths, and 1% high and 13% for 53 coordination numbers. No formation energy or thermal conductivity was compared.", "properties": {"density": {"bar": "met", "least_change_taken_as_resolved": "12%"}, "Young's modulus": {"bar": "missed, with an error in a change of 21% (23% among films), against a bar of 11% and 64% for predicting no change", "least_change_taken_as_resolved": "26%"}, "refractive index": {"bar": "missed, with an error in a change of 4.1% among films, against a bar of 3.5% and 19% for predicting no change", "least_change_taken_as_resolved": "7%"}, "dielectric constant κ": {"bar": "missed, with an error in a change of 37% (45% among films), against a bar of 15% and 90% for predicting no change", "least_change_taken_as_resolved": "57%"}, "Tauc gap": {"bar": "missed, with an error in a change of 23%, against a bar of 9% and 39% for predicting no change", "least_change_taken_as_resolved": "26%"}, "mean bond length": {"bar": "missed, with an error in a change of 2.7% among films, against a bar of 2% and 22% for predicting no change", "least_change_taken_as_resolved": "4%"}, "mean coordination number": {"bar": "missed, with an error in a change of 13% (15% among films), against a bar of 10% and 69% for predicting no change", "least_change_taken_as_resolved": "17%"}}}, "known_limit": "In the comparison with measurements, five of nine films with much La or Zr had a calculated κ of 1.6 to 1.8 times the measured one, though two of LaLuO₃ had a third too little. So a rise in κ that comes from adding either may not be real.", "atoms_in_the_cell": {"O": 61, "Pb": 19, "Zr": 21}, "density_g_per_cm3": 6.855, "youngs_modulus_gpa": 59.678, "mean_coordination": 5.5, "mean_bond_length_angstrom": 2.276, "formation_energy_ev_per_atom": -2.724, "static_dielectric_constant": 23.735, "refractive_index": 2.262, "tauc_gap_ev": 3.328, "bulk_modulus_gpa": 51.056, "shear_modulus_gpa": 22.862, "electronic_dielectric_constant": 4.821, "hse06_gap_between_levels_at_gamma_ev": 3.588, "failures": [], "structure_from_the_learned_potential": {"cubic_cell_side_angstrom": 11.94, "positions_angstrom": {"O": [[7.827, 7.226, 2.806], [0.57, 4.613, 4.908], [4.493, 10.262, 10.631], [4.037, 4.128, 3.594], [1.433, 1.479, 10.204], [6.353, 11.545, 8.405], [7.14, 8.372, 7.711], [3.69, 3.749, 0.724], [4.241, 1.436, 9.574], [4.502, 4.223, 10.11], [10.903, 11.26, 0.095], [10.021, 8.951, 2.24], [11.638, 5.768, 7.389], [0.73, 11.34, 2.363], [4.213, 6.539, 0.537], [3.164, 1.357, 0.434], [2.501, 3.852, 8.228], [6.336, 5.156, 1.782], [9.407, 11.214, 9.302], [10.977, 4.246, 0.091], [10.933, 1.076, 7.001], [7.228, 9.216, 10.16], [2.434, 6.417, 9.01], [9.46, 3.858, 5.954], [4.812, 7.217, 9.419], [6.599, 6.103, 5.33], [3.605, 0.137, 2.97], [1.994, 2.241, 3.366], [6.333, 5.529, 8.171], [11.557, 6.368, 9.929], [10.365, 7.259, 4.735], [6.308, 2.884, 11.849], [1.449, 4.077, 10.795], [0.173, 1.614, 0.775], [7.095, 3.667, 4.63], [9.752, 6.557, 0.645], [8.48, 10.72, 6.474], [9.941, 4.879, 3.537], [9.943, 8.728, 8.364], [10.337, 11.278, 3.744], [8.604, 1.299, 4.989], [6.63, 6.488, 11.481], [7.231, 0.17, 11.243], [5.055, 9.041, 1.095], [3.917, 5.492, 6.4], [9.873, 1.939, 10.678], [5.059, 6.951, 3.253], [6.021, 11.454, 1.522], [8.259, 2.759, 2.102], [7.582, 9.059, 0.82], [11.887, 7.021, 2.436], [9.0, 6.187, 6.865], [11.677, 3.232, 8.863], [3.13, 8.97, 3.317], [5.722, 9.834, 4.169], [8.663, 6.239, 9.702], [8.859, 0.25, 1.365], [11.386, 10.358, 6.264], [10.833, 2.073, 3.273], [5.626, 2.03, 2.613], [6.773, 2.908, 7.18]], "Pb": [[1.561, 11.685, 0.148], [8.209, 10.251, 2.852], [9.667, 2.525, 7.97], [9.639, 8.717, 11.885], [4.525, 8.179, 5.117], [8.093, 7.995, 5.594], [11.911, 9.076, 3.636], [6.459, 1.461, 5.51], [2.932, 6.74, 2.433], [6.424, 1.97, 9.481], [8.768, 4.769, 11.662], [2.699, 3.826, 5.553], [1.77, 0.165, 4.178], [0.25, 6.112, 0.215], [3.353, 7.997, 10.841], [1.25, 1.768, 7.95], [4.19, 11.288, 8.723], [0.37, 3.721, 2.734], [11.496, 10.27, 8.404]], "Zr": [[10.147, 6.803, 8.521], [9.051, 2.99, 3.879], [7.432, 4.736, 6.559], [7.844, 10.207, 8.338], [10.772, 5.42, 5.529], [5.815, 5.003, 3.695], [11.762, 2.701, 11.045], [6.968, 1.479, 1.237], [5.293, 4.753, 0.006], [10.885, 0.384, 2.035], [6.826, 7.21, 9.401], [9.861, 6.821, 2.712], [10.013, 11.708, 5.699], [4.581, 10.329, 2.684], [4.133, 5.439, 8.365], [6.328, 7.37, 1.444], [9.325, 0.125, 11.131], [3.112, 2.698, 10.8], [6.204, 10.308, 11.689], [3.699, 2.248, 2.23], [0.971, 5.084, 8.935]]}}, "structure_relaxed_by_dft": {"cubic_cell_side_angstrom": 11.827, "positions_angstrom": {"O": [[7.767, 7.156, 2.825], [0.646, 4.593, 4.861], [4.418, 10.187, 10.491], [4.003, 4.056, 3.548], [1.406, 1.396, 10.142], [6.268, 11.491, 8.248], [6.98, 8.333, 7.582], [3.613, 3.674, 0.745], [4.166, 1.409, 9.444], [4.451, 4.151, 10.0], [10.902, 11.258, 0.001], [9.944, 8.903, 2.201], [11.527, 5.716, 7.328], [0.787, 11.212, 2.31], [4.096, 6.456, 0.566], [3.202, 1.239, 0.468], [2.469, 3.838, 8.106], [6.323, 5.108, 1.712], [9.317, 11.212, 9.117], [10.882, 4.205, 0.124], [10.852, 1.081, 6.928], [7.17, 9.169, 10.053], [2.382, 6.357, 9.0], [9.42, 3.792, 5.891], [4.723, 7.183, 9.318], [6.444, 6.094, 5.293], [3.649, 0.14, 3.115], [1.985, 2.204, 3.364], [6.234, 5.489, 8.08], [11.423, 6.32, 9.849], [10.329, 7.215, 4.703], [6.167, 2.823, 11.759], [1.442, 3.991, 10.707], [0.239, 1.675, 0.844], [7.086, 3.698, 4.563], [9.67, 6.501, 0.628], [8.388, 10.599, 6.339], [9.918, 4.841, 3.478], [9.757, 8.683, 8.288], [10.321, 11.169, 3.704], [8.488, 1.257, 4.881], [6.511, 6.483, 11.362], [7.144, 0.188, 11.126], [4.958, 8.955, 1.057], [3.824, 5.546, 6.31], [9.706, 1.974, 10.621], [4.994, 6.869, 3.22], [5.952, 11.349, 1.543], [8.268, 2.765, 1.992], [7.487, 8.987, 0.828], [0.013, 7.011, 2.383], [8.908, 6.129, 6.775], [11.556, 3.169, 8.785], [2.933, 8.92, 3.174], [5.706, 9.593, 4.124], [8.545, 6.165, 9.598], [8.812, 0.201, 1.337], [11.276, 10.232, 6.214], [10.779, 2.043, 3.292], [5.655, 2.028, 2.687], [6.632, 2.893, 7.053]], "Pb": [[1.604, 11.441, 0.103], [8.092, 10.184, 2.853], [9.547, 2.504, 7.902], [9.545, 8.642, 11.762], [4.699, 7.811, 5.334], [8.109, 8.004, 5.498], [0.09, 9.037, 3.629], [6.329, 1.387, 5.406], [2.791, 6.703, 2.526], [6.345, 1.989, 9.364], [8.658, 4.646, 11.617], [2.685, 3.752, 5.489], [1.734, 0.153, 4.207], [0.308, 6.063, 0.205], [3.246, 7.942, 10.779], [1.26, 1.701, 7.857], [4.103, 11.172, 8.563], [0.399, 3.682, 2.633], [11.372, 10.204, 8.356]], "Zr": [[10.026, 6.75, 8.446], [8.989, 2.971, 3.823], [7.343, 4.712, 6.492], [7.743, 10.134, 8.21], [10.722, 5.361, 5.462], [5.765, 4.94, 3.606], [11.638, 2.641, 10.962], [6.915, 1.462, 1.225], [5.169, 4.738, 0.01], [10.834, 0.389, 1.996], [6.733, 7.174, 9.32], [9.802, 6.804, 2.677], [9.941, 11.61, 5.619], [4.49, 10.147, 2.734], [4.065, 5.397, 8.295], [6.251, 7.319, 1.448], [9.232, 0.128, 10.994], [3.085, 2.6, 10.742], [6.103, 10.231, 11.587], [3.701, 2.171, 2.263], [0.934, 5.013, 8.862]]}}, "run_times": ["melt and quench on the learned potential PET-MAD-S 1.6 (with VASP's single points, to correct its pressure), 6 runs (98 to 101 atoms): 6,055 to 10,323 s each on 4 vCPUs (AMD EPYC).", "r²SCAN+rVV10 relaxation in VASP, 6 runs (98 to 101 atoms): 466 to 2,750 s each on 16 vCPUs (AMD EPYC, Intel Xeon).", "r²SCAN response to a field in VASP, 4 runs (98 to 101 atoms): 2,060 to 5,992 s each on 16 vCPUs (AMD EPYC, Intel Xeon).", "r²SCAN response to a field in VASP (again, by damped steps, as the Born charges had missed their sum rule), 3 runs (98 to 101 atoms): 5,328 to 7,805 s each on 16 vCPUs (AMD EPYC).", "r²SCAN+rVV10 force constants in VASP, 3 runs (98 to 101 atoms): 694 to 845 s each on 16 vCPUs (AMD EPYC, Intel Xeon).", "r²SCAN+rVV10 elastic constants in VASP, 6 runs (98 to 101 atoms): 989 to 2,576 s each on 16 vCPUs (AMD EPYC, Intel Xeon).", "HSE06 levels in VASP, 4 runs (98 to 101 atoms): 377 to 526 s each on 16 vCPUs (AMD EPYC, Intel Xeon).", "r²SCAN optical spectrum in VASP, 4 runs (98 to 101 atoms): 713 to 1,799 s each on 16 vCPUs (AMD EPYC, Intel Xeon).", "r²SCAN response to a field in VASP (again, by damped steps, as the Born charges had missed their sum rule), with no result: 3,591 s on 16 vCPUs (Intel Xeon)."]}